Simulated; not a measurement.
{"formula": "BiOI", "space_group": "P4/nmm", "property": "an insulator's quasiparticle gap, as photoemission measures it", "method": {"name": "G₀W₀, starting from the crystal as relaxed in r²SCAN+rVV10", "program": "dft", "settings": {"start": "r²SCAN"}, "as_run": ["G₀W₀ from r²SCAN, by the DFT code, on the structure that r²SCAN+rVV10 relaxed in the DFT code, with the screening's full dependence on frequency and without spin–orbit coupling or phonons."], "by_quantity": ["band gap, least direct gap: G₀W₀ from r²SCAN"], "in_general": "One step of many-body perturbation theory corrects a starting functional's band edges for screened exchange and correlation. Excitons, phonons and spin–orbit coupling, which usually lower absorption edges, are left out. Started from r²SCAN it averaged 0.1 eV above 24 simple solids' measured gaps, and started from HSE06 0.3, scattering by 0.2. From r²SCAN, shallow filled d levels left gaps too narrow, by 1.4 eV in CuCl and 0.5 in ZnO, probably partly because our basis is incomplete. The DFT code calculates the quasiparticle levels. Our own scripts extrapolate them in plane waves and k-points, interpolate the corrections onto the crystal's denser bands, and for heavy atoms may estimate spin–orbit coupling from its effect in r²SCAN."}, "notes": ["G₀W₀ from r²SCAN, by the DFT code, on the structure that r²SCAN+rVV10 relaxed in the DFT code, with the screening's full dependence on frequency and without spin–orbit coupling or phonons."], "caution": "Some of these results are doubtful; see the notes after them.", "values": {"band_gap_by_G₀W₀_from_r²SCAN_in_eV": 2.77, "least_direct_gap_by_G₀W₀_from_r²SCAN_in_eV": 3.04, "excess_of_the_least_direct_gap_over_the_band_gap_by_G₀W₀_from_r²SCAN_in_eV": 0.27}, "structure": {"origin_choice": 2, "cell": {"a": 3.99, "c": 9.239}, "sites": [["Bi", "2c", 0.25, 0.25, 0.1319], ["O", "2a", 0.75, 0.25, 0], ["I", "2c", 0.25, 0.25, 0.6689]], "relaxed_in": "r²SCAN+rVV10", "starting_structure": "a measured one from the Crystallography Open Database"}, "notes_on_the_results": {"notes": ["Band gap by G₀W₀: 2.77 eV, indirect, from a point near k = (0.4, 0, 0.47) to Z. The least direct gap is 3.04 eV, at Z. Here k is in the reciprocal axes of the conventional cell.", "In r²SCAN without rVV10, G₀W₀'s two edge states lie 1.94 eV apart. With bare exact exchange in place of r²SCAN's exchange and correlation they would lie 7.8 eV apart, so screening takes back 5.0 eV. The quasiparticles' weights Z are 0.78 at the top and 0.81 at the bottom.", "Convergence: 64 k-points, with the screening and the empty bands cut off at 100 eV, give an unconverged 2.62 eV. Extrapolating the mesh, from 16 and 64 points, changes that by +0.02 eV. Extrapolating the basis, by runs with harder PAW files and cutoffs of up to 260 eV on a coarser mesh, and by a remainder that is fitted to higher cutoffs in small cells, changes it by +0.14 eV. An edge lies between the mesh's points, where the correction is interpolated. The numerical error is about ±0.07 eV, mostly from the basis.", "Spin–orbit coupling narrows r²SCAN's gap by 0.41 eV, and with its effect on each edge G₀W₀ would give about 2.36 eV."], "on_the_method": {"caveats": ["An edge lies between the mesh's points, where the correction is interpolated. The numerical error is about ±0.07 eV, mostly from the basis."], "uncertainty_of_the_calculation": {"band gap": "0.07 eV"}}}, "run_times": {"this_calculation": ["G₀W₀@r²SCAN quasiparticle energies with their ground state, 6 runs (6 atoms): from 9 s (4 k-points, 372 bands, 100 eV screening cutoff) to 58 s (4 k-points, 1,447 bands, 260 eV screening cutoff) on 4 vCPUs (Intel Xeon), summing to 2.7 min.", "r²SCAN+rVV10 single point with band energies, 2 runs (6 atoms, 64 k-points): 6 s (bands at 6 k-points) and 7 s (bands at 3 k-points) on 4 vCPUs (AMD EPYC).", "r²SCAN single point, 2 runs (6 atoms): 3 s (64 k-points) and 9 s (256 k-points) on 4 vCPUs (AMD EPYC).", "r²SCAN single point with band energies, 4 runs (6 atoms, 64 k-points): from 6 s (bands at 10 k-points) to 10 s (bands at 63 k-points) on 4 vCPUs (AMD EPYC), summing to 30 s.", "r²SCAN+SOC single point with band energies (6 atoms, 64 k-points, with a search for the band edges over many further k-points): 14 s on 16 vCPUs (AMD EPYC).", "Together these used 18 vCPU-minutes."]}}